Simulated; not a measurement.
{"formula": "K2MgPu2Se6", "space_group": "C2/m", "property": "refractive index and optical absorption", "method": {"name": "r²SCAN+rVV10 by independent particles, moved to HSE06's gap, without excitons, local fields, phonons or spin–orbit coupling", "program": "dft", "known_error": "We have no test on magnets, and in our tests on 54 other crystals with direct gaps over 1.2 eV, it missed the refractive index measured below the gap by 3% on average."}, "notes": ["Spin–orbit coupling, which is left out, splits a partly filled f shell, and may change the gap and this spectrum markedly.", "The onsets share the error of HSE06's gap. We have no test on such magnets, and in our tests on four magnetic dioxides of actinides HSE06 missed the measured gap by 0.3 eV on average.", "The remaining notes are on the crystal's structure and ground state.", "A partly filled 5f shell has several states in r²SCAN, and a calculation can end in one that is up to 0.1 eV per atom above the lowest, with another gap and another ranking of the magnetic orders.", "r²SCAN puts the filled 5f levels of plutonium too high and the empty ones too low, so the real gap may be much wider than r²SCAN's.", "With spin–orbit coupling a gap in r²SCAN+rVV10 is usually too narrow, so it needn't be nearer the real one than the gap without.", "r²SCAN+rVV10 can choose the wrong magnetic order, or give one to a crystal that really has none."], "caution": "Some of these results are doubtful; see the notes after them.", "values": {"refractive_index_at_long_wavelengths": 2.52, "electronic_permittivity": 6.33, "refractive_index_at_589_nm": 2.6, "refractive_index_at_589_nm_by_polarisation": {"at 4° from c": 2.31, "along b": 2.71, "nearly perpendicular to the bc plane": 2.78}, "birefringence_at_long_wavelengths": 0.543, "birefringence_at_589_nm": 0.474, "abbe_number": null, "onset_of_direct_absorption_at_1_per_μm_eV": 1.5, "onset_above_band_gap_eV": 0.18, "onset_of_direct_absorption_at_10_per_μm_eV": 1.6, "direct_absorption_at_589_nm_per_μm": 9.5, "efficiency_of_an_ideal_solar_cell_0.5_μm_thick_by_direct_absorption_percent": 28.0}, "structure": {"cell": {"a": 7.158, "b": 12.136, "c": 7.988, "beta": 106.51}, "sites": [["K", "4g", 0, 0.1668, 0], ["Mg", "2c", 0, 0, 0.5], ["Pu", "4h", 0, 0.3339, 0.5], ["Se", "4i", 0.2606, 0, 0.2999], ["Se", "8j", 0.2326, 0.1663, 0.6997]], "relaxed_in": "r²SCAN+rVV10", "starting_structure": "a calculated one from the Alexandria database"}, "ground_state": {"method": "r²SCAN+rVV10", "program": "dft", "energy_above_hull_meV_per_atom": 60, "magnetic_order": "ferromagnetic", "kind_of_order_is_decided_in_this_method": false}, "notes_on_the_results": {"notes": ["Every transition is moved up by 0.85 eV, which makes the least direct gap 1.33 eV, as in HSE06. That is also its band gap, to within 0.02 eV.", "The transition across r²SCAN+rVV10's least direct gap, at Γ, is forbidden or nearly so: its Kane energy 2|p|²/m is under 0.01 eV. The first transition at that point whose mean Kane energy is 1 eV or more lies 2.85 eV higher.", "Some polarisation reaches 1 per μm at 1.48 eV, and at 1.73 eV all of them do, a spread of 0.24 eV. The first polarisation lies along b and the last perpendicular to the ab plane, 90° apart.", "Up to 8 eV, the mean ε₂, smoothed by 0.1 eV, has peaks of 3.7 at 1.7 eV, 5.4 at 4.5 eV and 4.3 at 5.6 eV.", "Light of 589 nm lies above the direct gap, so the index there is the real part of a complex one, which we haven't tested and which can change fast with the wavelength. The mean index doesn't rise from 656 nm to 486, where it is 2.57 and 2.45, so it has no Abbe number.", "Sunlight (AM1.5G) offers 35.5 mA/cm² above the band gap of 1.32 eV, of which a film 500 nm thick on a mirror, with no reflection at its front, absorbs 29.9. With only the radiative loss of a perfect absorber with that gap, a film's efficiency would be 28.0%. That is as uncertain as the absorption near the edge.", "The shift exceeds the gap that it corrects, so the strength of the absorption near the edge is uncertain. Where that absorption is strong, the index is uncertain too, even at long wavelengths. In a magnet one shift for all transitions is crude, and those within an ion's own shell, which colour many such crystals, are missing. With Pu, spin–orbit coupling could lower the edge by anything from almost nothing to about 1.2 eV, and no value from this spectrum is corrected for that. If p, d or f levels of Pu form a band edge, spin–orbit coupling mixes them, which can brighten a weak or forbidden transition, though not one that parity forbids, and can shrink the spread between polarisations. r²SCAN+rVV10 misplaces the f levels of Pu, so the transitions from or to them are unreliable.", "The remaining notes are on the crystal's structure and ground state.", "The ground state's moments on plutonium are the spins alone, without the orbital moments that spin–orbit coupling brings. The real moments on plutonium, and their order, may be quite different, or they may vanish.", "The magnetic order is undecided, since the lowest states are too close to rank with confidence."]}, "run_times": {"this_property": ["HSE06 single point with band energies, 2 runs (11 atoms, 3×3×3 k-mesh, bands at 8 k-points, spin-polarised): 13 to 16 min each on 16 vCPUs (Intel Xeon).", "PBEsol+U single point, 2 runs (11 atoms, 8 k-points, spin-polarised): 15 s to 2.1 min each on 4 vCPUs (Intel Xeon).", "PBEsol+U search for the lowest filling of the orbitals (11 atoms, 8 k-points, spin-polarised, light settings): 8.7 min on 4 vCPUs (Intel Xeon).", "r²SCAN+rVV10 single point with independent-particle optics, 2 runs (11 atoms, 144 k-points, spin-polarised): 2.8 min (1 k-point for the optics, 39 empty bands) and 22 min (83 empty bands, k·p interpolation between the k-points) on 16 vCPUs (Intel Xeon).", "Together these used 15 vCPU-hours."]}}